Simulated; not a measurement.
{"formula": "InSnMoO6", "space_group": "P4_2nm", "property": "electronic permittivity and Born charges", "method": {"name": "HSE06 perturbation theory, with the ions held, on the structure from r²SCAN+U (U = 2.7 eV on Mo), in its magnetic order", "program": "dft", "known_error": "In our tests of HSE06 on 15 magnetic insulators, beside four in which it gave no value or didn't finish, the electronic permittivity was typically 6% from the measured one, and no crystal's mean error was much over 10%, except in two compounds of Eu, whose values were 20 and 51% too high, but no tested crystal had a moment on a 4d or 5d metal."}, "notes": ["The indices and the reflectance, at normal incidence, hold well below the gap and above the vibrations, and the polarisability is by Clausius and Mossotti's relation. A single permittivity is a mean over directions, and the single index and the reflectance follow from the mean electronic permittivity. The principal indices are listed lowest first, and the birefringence is their spread.", "Tensors have x along a and y in the plane of a and b, and a Born tensor is that of the atom at its site's listed position, with a row for each direction of the field. An element's sites are numbered in the structure's order.", "The structure's stability wasn't tested in HSE06.", "The values leave out spin–orbit coupling.", "The remaining notes are on the crystal's structure and ground state.", "The gap in r²SCAN+U may be too narrow, but a U on Mo or W can also open a gap in a crystal that is really a metal.", "r²SCAN+U can choose the wrong magnetic order, or give one to a crystal that really has none.", "A U can give moments to a compound with one d electron that really has none, as it does the metal SrVO₃, and VO₂, whose ions really pair."], "values": {"electronic_permittivity": 5.0, "refractive_index": 2.24, "principal_refractive_indices": [2.189, 2.189, 2.328], "birefringence": 0.139, "reflectance_below_the_gap": 0.146, "electronic_polarisability_Å3_per_formula_unit": 14.8, "electronic_permittivity_tensor": [[4.79, 0, 0], [0, 4.79, 0], [0, 0, 5.42]], "born_charges_e": [{"site": "In", "mean": 3.76, "tensor": [[3.69, -0.23, 0], [-0.23, 3.69, 0], [0, 0, 3.9]]}, {"site": "Sn", "mean": 4.79, "tensor": [[4.7, -0.26, 0], [-0.26, 4.7, 0], [0, 0, 4.98]]}, {"site": "Mo", "mean": 6.92, "tensor": [[6.79, -1.55, 0], [-1.55, 6.79, 0], [0, 0, 7.18]]}, {"site": "O1", "mean": -2.42, "tensor": [[-2.07, -0.68, 0.66], [-0.68, -2.07, 0.66], [0.68, 0.68, -3.11]]}, {"site": "O2", "mean": -2.49, "tensor": [[-2.26, -0.83, -0.7], [-0.83, -2.26, -0.7], [-0.79, -0.79, -2.95]]}, {"site": "O3", "mean": -2.83, "tensor": [[-3.26, -1.92, 0.21], [-1.92, -3.26, 0.21], [0.14, 0.14, -1.97]]}]}, "structure": {"cell": {"a": 4.729, "c": 9.691}, "sites": [["In", "2a", 0, 0, 0], ["Sn", "2a", 0, 0, 0.3337], ["Mo", "2a", 0, 0, 0.666], ["O", "4c", 0.1852, 0.1852, 0.5061], ["O", "4c", 0.1961, 0.1961, 0.8237], ["O", "4c", 0.2116, 0.2116, 0.1742]], "relaxed_in": "r²SCAN+U (U = 2.7 eV on Mo)", "starting_structure": "a calculated one from the Alexandria database"}, "ground_state": {"method": "r²SCAN+U", "program": "dft", "energy_above_hull_meV_per_atom": 18, "magnetic_order": "antiferromagnetic"}, "run_times": {"this_property": ["HSE06 single point (18 atoms, 18 k-points, spin-polarised): 1.8 min on 16 vCPUs (AMD EPYC).", "HSE06 DFPT permittivity and Born charges with their ground state (18 atoms, 18 k-points, further k-points of its own for the field's response, spin-polarised): 8.7 min on 16 vCPUs (AMD EPYC).", "Together these used 2.8 vCPU-hours."]}}